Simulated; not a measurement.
{"formula": "Sn", "space_group": "Fd-3m", "property": "surface energy and work function", "of": {"face": "(1 1 1)", "termination": "Sn, with Sn at 0.95 Å beneath it as cut"}, "method": {"name": "r²SCAN on a slab", "program": "dft", "known_error": "In our r²SCAN tests, work functions were 0.2 eV too low on average and up to 0.7 (37 faces of 16 crystals), and five elements' mean surface energies within 21% of measurement; compounds' are untested."}, "notes": ["The surface stress is rough: in our test on one face of a metal, it went from 0.8 to 1.9 N/m with the mesh and the thickness.", "The cut breaks 5.4 Sn–Sn (2.84 Å) bonds per nm², for the two new faces together.", "The slab is bare and stoichiometric. A learned potential (PET-OMat) chose its cut and starting positions, from which r²SCAN relaxed it. A reconstruction may have been missed, and no other thickness was tried.", "The values leave out spin–orbit coupling."], "caution": "The crystal's structure or ground state is in some doubt; see the notes after the results.", "values": {"surface_energy_J_per_m2": 0.81, "work_function_eV": 4.54, "tensile_surface_stress_averaged_over_directions_N_per_m": 0.0, "outer_atoms_move_out_from_slab_middle_A": {"Sn": 0.04}}, "measured": ["Measured on Sn (I41/amd): mean surface energy 0.685 J/m² (solid-vapour, at the melting point).", "Measured on Sn (phase not stated): mean surface energy 0.68 J/m² (at melting point).", "Measured on Sn (phase not stated): mean surface energy 0.685 J/m² (at high temperature, zero creep).", "Measured on Sn (I41/amd): work function 4.39 eV (mean of literature values).", "Measured on Sn (phase not stated): work function 4.42 eV (polycrystal, less well substantiated, contact potential difference).", "Measured on Sn (I41/amd): work function 4.42 eV."], "structure": {"origin_choice": 2, "cell": {"a": 6.566}, "sites": [["Sn", "8a", 0.125, 0.125, 0.125]], "relaxed_in": "r²SCAN", "starting_structure": "a measured one from the Crystallography Open Database", "slab": {"atoms": 8, "thickness_A": 15.2, "surface_cell": {"a": 4.64, "b": 4.64, "gamma": 120.0}}}, "ground_state": {"method": "r²SCAN", "program": "dft", "energy_above_hull_meV_per_atom": 0, "magnetic_order": "none"}, "notes_on_the_results": {"notes": ["The remaining notes are on the crystal's structure and ground state.", "The ground state's bands, in r²SCAN, touch or overlap only slightly, and that functional can close a real gap."]}, "run_times": {"this_property": ["The learned potential PET-OMat, first guess at the structure, which DFT may not use (2 atoms): 8 s on 4 vCPUs (AMD EPYC).", "The learned potential PET-OMat, screening and relaxations of candidate slabs, 3 runs (at most 112 atoms): from 16 s (1 face) to 75 s (7 faces) on 16 vCPUs (AMD EPYC), summing to 2.1 min.", "r²SCAN relaxation in a fixed cell, 3 runs (cell with vacuum): from 1.8 min (14 atoms, 48 k-points, 4 steps) to 2.3 min (20 atoms, 32 k-points, 5 steps) on 16 vCPUs, summing to 6.2 min.", "r²SCAN relaxation in a fixed cell (8 atoms, 64 k-points, cell with vacuum, 4 steps): 44 s on 4 vCPUs (Intel Xeon).", "r²SCAN single point, 3 runs (cell with vacuum): from 36 s (14 atoms, 108 k-points) to 90 s (20 atoms, 72 k-points) on 16 vCPUs (Intel Xeon), summing to 2.8 min.", "r²SCAN single point, 4 runs: from 9 s (2 atoms, 2,592 k-points) to 71 s (4 atoms, 1,440 k-points) on 4 vCPUs, summing to 2.0 min.", "r²SCAN single point with band energies (20 atoms, 72 k-points, bands at 18 k-points, cell with vacuum): 95 s on 16 vCPUs (Intel Xeon).", "Together these used 3.6 vCPU-hours.", "These runs were for 4 cuts of its faces together."]}}